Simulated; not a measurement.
{"formula": "NaSrI2Br", "space_group": "P2_1/m", "property": "relaxed structure and formation energy", "method": {"name": "r²SCAN+rVV10", "program": "our DFT code"}, "notes": ["A learned potential took the relaxation's first steps, and DFT finished it. No distortion of lower symmetry was looked for, except any that an order of spins or orbitals brings, so the crystal may be unstable against one.", "The values with spin–orbit coupling rest on a further run, with no atom moved. All the others leave it out. In our tests on six compounds, our DFT code and VASP differed by 0.01 eV per atom on average in the coupling's effect on the formation energy.", "The hull is built from a list of measured and predicted phases of these elements, in the same method. Most of those were relaxed by a learned potential and then loosely by DFT, which in a few left the potential's cell as it was.", "A label such as I1 counts that element's sites, in the structure's order.", "The formation energy is relative to bcc Na, fcc Sr (ferromagnetic in r²SCAN+rVV10, unlike the real metal; the moments lower that metal by about 8 meV per Sr atom), solid I₂ and solid Br₂.", "Our list of phases has no other structure of this formula, so none was compared.", "The gap of a halide in r²SCAN+rVV10 is typically 25 to 35% too narrow, by our tests.", "With spin–orbit coupling a gap in r²SCAN+rVV10 is usually too narrow, so it needn't be nearer the real one than the gap without."], "structure": {"cell": {"a": 7.649, "b": 4.624, "c": 11.023, "beta": 86.58}, "sites": [["Na", "2e", 0.2306, 0.25, 0.0105], ["Sr", "2e", 0.609, 0.25, 0.6555], ["I", "2e", 0.5754, 0.25, 0.1639], ["I", "2e", 0.9331, 0.25, 0.8277], ["Br", "2e", 0.2781, 0.25, 0.5092]], "relaxed_in": "r²SCAN+rVV10", "before_relaxation": {"source": "a calculated one from the Alexandria database", "space_group": "P2_1/m", "cell": {"a": 8.145, "b": 4.693, "c": 11.339, "beta": 90.22}, "sites": [["Na", "2e", 0.2331, 0.25, 0.0013], ["Sr", "2e", 0.597, 0.25, 0.6617], ["I", "2e", 0.5714, 0.25, 0.1657], ["I", "2e", 0.9108, 0.25, 0.8396], ["Br", "2e", 0.2951, 0.25, 0.4936]]}}, "values": {"formation_energy_eV_per_atom": -1.855, "energy_above_hull_meV_per_atom": 62, "cohesive_energy_eV_per_atom": 3.35, "band_gap_eV": 4.38, "gap_is_direct": true, "least_direct_gap_eV": 4.38, "density_g_per_cm3": 3.79, "volume_Å3_per_atom": 38.91, "magnetic_order": "none", "formation_energy_with_spin_orbit_eV_per_atom": -1.842, "band_gap_with_spin_orbit_eV": 4.09, "least_direct_gap_with_spin_orbit_eV": 4.09, "dimensions_of_bonding": 3, "is_polar": false, "nearest_neighbours_Å": {"Sr–Br": 3.03, "Na–I": 3.13}, "neighbours": {"Na": "6 I (3 at 3.13, 1 at 3.22 and 2 at 3.30 Å) [NaI₆ octahedron, angles 87 to 95°]", "Sr": "3 Br (2 at 3.03 and 1 at 3.08 Å) and 3 I (1 at 3.21 and 2 at 3.31 Å) [SrBr₃I₃ octahedron, angles 84 to 99°]", "I1": "3 Na (1 at 3.22 and 2 at 3.30 Å) and 2 Sr at 3.31 Å", "I2": "3 Na at 3.13 Å and 1 Sr at 3.21 Å", "Br": "3 Sr (2 at 3.03 and 1 at 3.08 Å)"}, "lowest_mixture_of_other_formulas": [{"formula": "SrIBr", "space_group": "Pnma", "share_of_atoms": 0.6, "formation_energy_eV_per_atom": -2.214, "structure_is_from": "our own calculations"}, {"formula": "NaI", "space_group": "Fm-3m", "share_of_atoms": 0.4, "formation_energy_eV_per_atom": -1.472, "structure_is_from": "the Materials Project"}], "energy_above_that_mixture_meV_per_atom": 62}, "notes_on_the_results": {"notes": ["Through its 6 I, Na shares edges with 6 Na and 3 Sr, and corners with 3 Sr. Through its 3 I and 3 Br, Sr shares edges with 3 Na and 4 Sr, and corners with 3 Na.", "No moments survive from a start with parallel spins.", "The band gap is direct, at Γ."], "on_the_method": {"known_error": "On compounds with a large volume per atom in our tests, it missed measured formation enthalpies by 0.06 eV per atom and volumes by 1.7% on average. Its competing phases and elements may have used any of our builds. Put on one zero, their energies agreed within 0.13 meV per atom in nine of ten, but about one magnetic run in fifty ended in another state."}}, "run_times": {"relaxation_and_ground_state": ["The learned potential PET-MAD, first guess at the structure, which DFT may not use (10 atoms): 12 s on 4 vCPUs (AMD EPYC).", "Our DFT code, r²SCAN+rVV10 single point, 2 runs (10 atoms): 11 s (18 k-points) and 25 s (24 k-points, spin-polarised) on 4 vCPUs (Intel Xeon).", "Our DFT code, r²SCAN+rVV10 relaxation, 2 runs (10 atoms): 8 s (24 k-points, 7 steps) and 13 s (108 k-points, 2 steps) on 16 vCPUs (Intel Xeon).", "Our DFT code, r²SCAN+rVV10 single point with band energies (10 atoms, 24 k-points, bands at 68 k-points): 13 s on 16 vCPUs (Intel Xeon).", "Our DFT code, r²SCAN+rVV10 single point with band energies (10 atoms, 24 k-points, bands at 5 k-points): 19 s on 4 vCPUs (Intel Xeon).", "Our DFT code, r²SCAN+rVV10+SOC single point with band energies, 2 runs (10 atoms, 18 k-points): 19 s (bands at 11 k-points) and 20 s (with a search for the band edges over many further k-points) on 16 vCPUs (Intel Xeon).", "Together these used 24 vCPU-minutes."]}}